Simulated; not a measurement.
{"formula": "Y2Pd5Zn5", "space_group": "Pmmm", "property": "orbital make-up of the electronic states", "method": {"name": "r²SCAN, with Löwdin's projections of the states", "program": "our DFT code", "known_error": "In our tests on 61 crystals, our DFT code and VASP agreed within 0.05 eV on a centre and 1 point on a share nine times in ten, but another choice of orbitals often changes a share by 10 to 60% of itself, and typically moves a centre by 0.1 eV, or by 0.3 for an early metal's d and 0.7 for a metal's p."}, "notes": ["Our DFT code projects the states on free atoms' orbitals, made orthogonal by Löwdin's method, and our own script averages over energy, so counts and shares are approximate.", "A shell's centre is the mean energy of the middle 80% of its filled states, over all its element's atoms, and its marks are the means around their 10% and 90% points. Its count includes its share of the bonds, so a formally empty shell has one too.", "In our tests against measurement (in arXiv:1505.05245 and arXiv:2007.11150), r²SCAN put the d states of Zn and Cd 1.6 to 3.2 eV too high.", "Energies are from the Fermi level, and states are counted down to −12 eV, or −17 for Y 4d and Zn 3d. A shell may have gaps between its marks, so its centre is a mean and needn't be a level. Weight in a distant band can pull a mark far out, and the centre too.", "Densities of states are of both spins, and are converged to about 5%, except beside narrow peaks and in dips. Those at the Fermi level are averaged over about 0.1 eV, so beside a steep edge they take in its tail.", "The d shell of Y is wide enough to take in part of the neighbours' states, so its weight in the filled states and at the Fermi level can be too high."], "caution": "Some of these results are doubtful; see the notes after them.", "values": {"filled_shells": {"Y 4d": {"electrons_per_atom": 2.1, "centre_eV": -2.58, "lower_mark_eV": -5.9, "upper_mark_eV": -0.2}, "Pd 4d": {"electrons_per_atom": 9.5, "centre_eV": -3.25, "lower_mark_eV": -4.8, "upper_mark_eV": -1.8}, "Zn 3d": {"electrons_per_atom": 10.0, "centre_eV": -7.48, "lower_mark_eV": -7.9, "upper_mark_eV": -6.9}}, "states_at_the_fermi_level_per_eV_per_atom": 0.44, "mean_states_per_eV_per_atom_in_ranges_from_the_fermi_level": {"−1.5 to 0 eV": 0.38, "−0.3 to 0 eV": 0.42, "0 to 0.3 eV": 0.5, "0 to 1.5 eV": 0.45}, "shares_at_the_fermi_level_percent": {"Y 4d": 34, "Pd 4d": 17, "Zn 3d": 1, "the rest": 48}, "states_at_the_fermi_level_per_eV_per_atom_of_its_element": {"Y 4d": 0.91, "Pd 4d": 0.18, "Zn 3d": 0.012}}, "structure": {"cell": {"a": 4.334, "b": 5.182, "c": 9.099}, "sites": [["Y", "1a", 0, 0, 0], ["Y", "1g", 0, 0.5, 0.5], ["Pd", "1d", 0.5, 0, 0.5], ["Pd", "2q", 0, 0, 0.3198], ["Pd", "2r", 0, 0.5, 0.1672], ["Zn", "1f", 0.5, 0.5, 0], ["Zn", "4v", 0.5, 0.2489, 0.25]], "relaxed_in": "r²SCAN", "starting_structure": "a calculated one from the Alexandria database"}, "ground_state": {"method": "r²SCAN", "program": "our DFT code", "energy_above_hull_meV_per_atom": 19, "magnetic_order": "none"}, "notes_on_the_results": {"notes": ["Within 1.5 eV of the Fermi level the density of states, per eV and atom and averaged over about 0.1 eV, is highest (0.60) at the lower end of that range. Within 1.5 eV of the Fermi level it is lowest (0.29) at −0.90 eV.", "The rest of the states lies in shells that aren't named, such as most elements' outer s, or in no orbital, as between the atoms. At the Fermi level it is so large that the named shells are a poor description. Most metals' empty p shells aren't projected on, so their neighbours' counts and shares take in part of that weight."]}, "run_times": {"this_property": ["Our DFT code, r²SCAN single point with density of states (12 atoms, 224 k-points, 1,560-point k-mesh for the density of states): 34 s on 16 vCPUs (AMD EPYC)."]}}